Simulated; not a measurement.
{"formula": "LiErGe", "space_group": "P-62m", "property": "phonon spectrum", "method": {"name": "harmonic phonons by finite displacements in r²SCAN", "program": "Our DFT code for the forces and phonopy 4.13 for the interpolation, with our own scripts for the force constants and sums", "known_error": "In our tests on crystals that r²SCAN makes metals without moments, the entropy at 298 K was typically 2% from the measured one and at worst 13% too low (13 crystals), the highest optical frequency at Γ, without any longitudinal shift, typically 4% and at worst 14% (14), and the zone's boundary wasn't tested."}, "notes": ["The force constants are from frozen waves at 6 distinct wavevectors, on a superlattice that is at least 13 Å across.", "The electrons are smeared by 0.15 eV, which weakens any anomaly that comes from the Fermi surface.", "The sums over the modes are given whether or not the crystal survives to each temperature, and leave out anharmonicity, thermal expansion and the electrons' part.", "The sums also lack the part of the 4f electrons that are held in the core.", "The k-points can move a metal's low modes far: in our tests a denser mesh raised one by half in one metal, and made a large imaginary one real in another.", "An instability that the Fermi surface causes between the calculated wavevectors could be missed, as could a weak one to a uniform strain.", "The Debye temperature is that of a Debye spectrum with the same mean frequency, and can lie far from the usual one, which rests on the sound waves.", "The dispersion's lines are in the reciprocal axes of the conventional cell, and run from Γ up to the wave that doubles the primitive cell. A point with * is interpolated, which is least sure for the lowest branches, and can make a real mode imaginary.", "Our tests of these vibrations against measurement had no crystal with a partly filled 4f shell in the core.", "The remaining notes are on the crystal's structure and ground state.", "Er is calculated as trivalent, with its 4f electrons held in the core, so their moment and levels are left out. Its PAW file is pslibrary's, regenerated with an added f projector that was set by agreement with VASP."], "caution": "Some of these results are doubtful; see the notes after them.", "values": {"has_imaginary_modes": false, "highest_frequency_cm-1": 421, "optical_frequencies_at_gamma_cm-1": [77, 91, 91, 103, 103, 127, 131, 131, 144, 152, 152, 165, 165, 166, 166, 321, 334, 334, 376, 376, 382, 382, 400, 405], "frequencies_at_zone_boundary_cm-1": {"M": [41, 68, 71, 75, 84, 91, 92, 101, 123, 127, 136, 137, 148, 165, 166, 167, 169, 172, 323, 331, 335, 378, 381, 383, 384, 400, 411], "L": [56, 83, 83, 87, 93, 94, 99, 106, 109, 136, 138, 144, 147, 149, 160, 162, 190, 193, 324, 332, 342, 368, 372, 387, 389, 400, 421], "A": [77, 81, 81, 84, 84, 102, 102, 116, 128, 128, 128, 139, 139, 155, 160, 160, 186, 196, 325, 334, 334, 372, 372, 390, 390, 398, 417]}, "dispersion_cm-1": {"(ζ, 0, 0)": {"ζ = 0": [0, 0, 0, 77, 91, 91, 103, 103, 127, 131, 131, 144, 152, 152, 165, 165, 166, 166, 321, 334, 334, 376, 376, 382, 382, 400, 405], "ζ = 1/4*": [33, 41, 54, 70, 87, 91, 96, 107, 125, 133, 136, 138, 149, 154, 165, 166, 168, 170, 322, 332, 334, 377, 378, 383, 383, 400, 408], "ζ = 1/2": [41, 68, 71, 75, 84, 91, 92, 101, 123, 127, 136, 137, 148, 165, 166, 167, 169, 172, 323, 331, 335, 378, 381, 383, 384, 400, 411]}, "(ζ, ζ, 0)": {"ζ = 0": [0, 0, 0, 77, 91, 91, 103, 103, 127, 131, 131, 144, 152, 152, 165, 165, 166, 166, 321, 334, 334, 376, 376, 382, 382, 400, 405], "ζ = 1/3*": [56, 56, 75, 75, 76, 87, 105, 114, 114, 122, 135, 135, 147, 166, 166, 170, 170, 170, 323, 333, 333, 380, 380, 383, 383, 400, 412], "ζ = 1/2": [41, 68, 71, 75, 84, 91, 92, 101, 123, 127, 136, 137, 148, 165, 166, 167, 169, 172, 323, 331, 335, 378, 381, 383, 384, 400, 411]}, "(0, 0, ζ)": {"ζ = 0": [0, 0, 0, 77, 91, 91, 103, 103, 127, 131, 131, 144, 152, 152, 165, 165, 166, 166, 321, 334, 334, 376, 376, 382, 382, 400, 405], "ζ = 1/4": [58, 58, 75, 89, 89, 89, 103, 103, 128, 128, 129, 145, 148, 148, 163, 163, 178, 200, 323, 334, 334, 374, 374, 388, 388, 397, 414], "ζ = 1/2": [77, 81, 81, 84, 84, 102, 102, 116, 128, 128, 128, 139, 139, 155, 160, 160, 186, 196, 325, 334, 334, 372, 372, 390, 390, 398, 417]}}, "density_of_states": {"bin_width_cm-1": 25, "percent_of_modes": [0, 2, 7, 16, 8, 16, 13, 5, 0, 0, 0, 0, 4, 7, 4, 14, 4]}, "mean_frequency_cm-1": 204, "mean_frequency_by_element_cm-1": {"Li": 365, "Er": 97, "Ge": 150}, "debye_temperature_of_the_mean_frequency_K": 392, "widest_gap_cm-1": 117, "branch_groups": [{"branches": 18, "range_cm-1": [0, 204], "kinetic_energy_percent": {"Er": 50, "Ge": 49}}, {"branches": 1, "range_cm-1": [321, 325], "kinetic_energy_percent": {"Li": 98}}, {"branches": 2, "range_cm-1": [331, 342], "kinetic_energy_percent": {"Li": 97}}, {"branches": 4, "range_cm-1": [368, 390], "kinetic_energy_percent": {"Li": 99}}, {"branches": 2, "range_cm-1": [397, 421], "kinetic_energy_percent": {"Li": 98}}], "zero_point_energy_meV_per_atom": 38.0, "vibrational_free_energy_meV_per_atom": {"50 K": 37, "100 K": 34, "200 K": 16, "298 K": -12, "600 K": -139, "1000 K": -365}, "vibrational_entropy_J_per_K_mol_atoms": {"50 K": 3.5, "100 K": 10.8, "200 K": 22.8, "298 K": 31.4, "600 K": 47.9, "1000 K": 60.4}, "isochoric_heat_capacity_J_per_K_mol_atoms": {"50 K": 7.1, "100 K": 14.0, "200 K": 20.3, "298 K": 22.5, "600 K": 24.3, "1000 K": 24.7}, "isochoric_specific_heat_at_298_K_J_per_g_K": 0.274, "mean_on_site_force_constant_N_per_m": {"Li": 55, "Er": 105, "Ge": 103}, "rms_displacement_along_one_axis_at_298_K_Å": {"Li": 0.109, "Er": 0.081, "Ge": 0.081}, "rms_displacement_along_one_axis_at_0_K_Å": {"Li": 0.083, "Er": 0.034, "Ge": 0.041}, "rms_displacement_by_axis_at_298_K_Å": {"Li": {"c": 0.105, "perpendicular to c": 0.111}, "Er": {"c": 0.079, "perpendicular to c": 0.083}, "Ge": {"c": 0.073, "perpendicular to c": 0.084}}}, "structure": {"cell": {"a": 6.989, "c": 4.195}, "sites": [["Li", "3f", 0.2332, 0, 0], ["Er", "3g", 0.5763, 0, 0.5], ["Ge", "1b", 0, 0, 0.5], ["Ge", "2c", "1/3", "2/3", 0]], "relaxed_in": "r²SCAN", "starting_structure": "a calculated one from the Materials Project"}, "ground_state": {"method": "r²SCAN", "program": "our DFT code", "energy_above_hull_meV_per_atom": 0, "magnetic_order_without_4f_moments": "none"}, "notes_on_the_results": {"notes": ["The zone's boundary is listed only where a wave doubles the cell. The softest mode there has 81% of its kinetic energy on Er and 18% on Ge, and moves the atoms mostly perpendicular to c. Er moves furthest.", "It's calculated as a metal, without LO–TO splitting, so if the real crystal has a gap, the top of each band of modes may be too low.", "The remaining notes are on the crystal's structure and ground state.", "Learned potentials relaxed some other structures of this formula and put them higher, and DFT didn't calculate them, so one may still be lower.", "The ground state's bands, in r²SCAN, touch or overlap only slightly, and that functional can close a real gap."]}, "run_times": {"this_property": ["Our DFT code, r²SCAN single point (9 atoms, 576 k-points): 52 s on 4 vCPUs (Intel Xeon).", "Our DFT code, r²SCAN single point, 39 runs: from 16 s (9 atoms, 576 k-points) to 5.2 min (36 atoms, 144 k-points) on 16 vCPUs, summing to 61 min.", "phonopy, phonon spectrum and thermal properties from given force constants (9 atoms): 1 s on 4 vCPUs (AMD EPYC).", "phonopy, phonon density of states from given force constants (9 atoms): 1 s on 4 vCPUs (AMD EPYC).", "phonopy, phonon dispersion from given force constants (9 atoms): 1 s on 4 vCPUs (AMD EPYC).", "Together these used 16 vCPU-hours."]}}